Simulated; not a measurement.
{"series": "Responses to fields and strains: ZrO2 with 2n Gd on cation sites and n anion vacancies, in a cell of 32 formula units, stress-free", "what_changes": "the number n", "about": "These values are gathered from the members' own records, and the series may have further members that aren't given here. A pair of members is compared in the methods that have both. The methods disagree on it if two put it in opposite orders, each by more than any stated margin, and it's otherwise too close to tell if one is within that margin. Signs are counted likewise. A percentage is null where the mean size is within the margin. Agreement between methods doesn't show that they're right.", "quantities": [{"quantity": "the polar phase's mean static permittivity", "methods_and_checks": ["DFT, for one domain at 0 K, from structures that the learned potential PET-MAD proposed. Each functional has its own relaxations. Against measurements, the static permittivity of stress-free cells in r²SCAN+rVV10 had errors of −31 to +145% (8 values) in HfO2 and its alloys and −11 to +27% (6 values) in ZrO2 and its alloys."], "members": [{"member": "n = 0 (Zr32O64)", "r²SCAN+rVV10": 25.0, "r²SCAN": 25.8, "PBEsol": 26.4, "LDA": 24.5, "HSE06": 24.8}, {"member": "n = 1 (Zr30Gd2O63)", "r²SCAN+rVV10": 26.6, "r²SCAN": 27.2, "PBEsol": 27.7, "LDA": 27.6, "HSE06": 26.2}, {"member": "n = 2 (Zr28Gd4O62)", "note": "Its own record lists a doubt. Of two searches for the stress-free polar phase, before any neutral vacancy was added, the less distorted cell was kept, which lay 16% of the way to another phase or variant. The other, at 45%, was 22 meV per formula unit lower in r²SCAN+rVV10.", "r²SCAN+rVV10": 26.7, "r²SCAN": 26.9, "PBEsol": 27.7, "LDA": 31.2, "HSE06": 25.8}, {"member": "n = 3 (Zr26Gd6O61)", "note": "In every method the polar cell lies 34 to 40% of the way from the pure phase to the tetragonal phase, so its piezoelectric constants can be far from an undistorted one's. Of two searches for the stress-free polar phase, before any neutral vacancy was added, the less distorted cell was kept, which lay 34% of the way to another phase or variant. The other, at 42%, was 13 meV per formula unit lower in r²SCAN+rVV10. The polar phase's ions don't respond linearly to strains of ±0.5% in r²SCAN+rVV10, so its linear values may hold only for much smaller ones.", "r²SCAN+rVV10": 28.5, "r²SCAN": 28.5, "PBEsol": 29.5, "LDA": 32.6, "HSE06": 27.4}], "agreement": {"margin": 0.3, "all methods": {"on_each_member's_sign": {"agree": 4, "disagree": 0}, "on_each_pair's_order": {"agree": 5, "disagree": 1}}, "r²SCAN against r²SCAN+rVV10": {"on_each_member's_sign": {"agree": 4, "disagree": 0}, "on_each_pair's_order": {"agree": 5, "disagree": 0, "too_close_to_tell": 1}, "mean_absolute_difference_as_percent_of_the_mean_size": 1.5, "mean_absolute_difference_in_changes_between_members_as_percent_of_their_mean_size": 26.4}, "PBEsol against r²SCAN+rVV10": {"on_each_member's_sign": {"agree": 4, "disagree": 0}, "on_each_pair's_order": {"agree": 5, "disagree": 0, "too_close_to_tell": 1}, "mean_absolute_difference_as_percent_of_the_mean_size": 4.2, "mean_absolute_difference_in_changes_between_members_as_percent_of_their_mean_size": 12.3}, "LDA against r²SCAN+rVV10": {"on_each_member's_sign": {"agree": 4, "disagree": 0}, "on_each_pair's_order": {"agree": 5, "disagree": 0, "too_close_to_tell": 1}, "mean_difference": 2.28, "mean_absolute_difference_as_percent_of_the_mean_size": 9.5, "mean_absolute_difference_in_changes_between_members_as_percent_of_their_mean_size": 170.8}, "HSE06 against r²SCAN+rVV10": {"on_each_member's_sign": {"agree": 4, "disagree": 0}, "on_each_pair's_order": {"agree": 5, "disagree": 0, "too_close_to_tell": 1}, "mean_difference": -0.65, "mean_absolute_difference_as_percent_of_the_mean_size": 2.4, "mean_absolute_difference_in_changes_between_members_as_percent_of_their_mean_size": 30.2}}}, {"quantity": "the polar phase's e33, in C/m²", "methods_and_checks": ["DFT, for one domain at 0 K, from structures that the learned potential PET-MAD proposed. Each functional has its own relaxations. Signs are for an axis along the polarisation, as counted from the fluorite structure. This quantity wasn't checked against measurements in HfO2 or ZrO2."], "members": [{"member": "n = 0 (Zr32O64)", "r²SCAN+rVV10": -1.66, "r²SCAN": -1.48, "PBEsol": -1.56, "LDA": -1.78, "HSE06": -1.41}, {"member": "n = 1 (Zr30Gd2O63)", "r²SCAN+rVV10": -1.22, "r²SCAN": -1.01, "PBEsol": -1.13, "LDA": -1.26, "HSE06": -0.86}, {"member": "n = 2 (Zr28Gd4O62)", "note": "Its own record lists a doubt. Of two searches for the stress-free polar phase, before any neutral vacancy was added, the less distorted cell was kept, which lay 16% of the way to another phase or variant. The other, at 45%, was 22 meV per formula unit lower in r²SCAN+rVV10.", "r²SCAN": -0.91, "PBEsol": -1.04, "LDA": -0.87, "HSE06": -0.8}, {"member": "n = 3 (Zr26Gd6O61)", "note": "In every method the polar cell lies 34 to 40% of the way from the pure phase to the tetragonal phase, so its piezoelectric constants can be far from an undistorted one's. Of two searches for the stress-free polar phase, before any neutral vacancy was added, the less distorted cell was kept, which lay 34% of the way to another phase or variant. The other, at 42%, was 13 meV per formula unit lower in r²SCAN+rVV10. The polar phase's ions don't respond linearly to strains of ±0.5% in r²SCAN+rVV10, so its linear values may hold only for much smaller ones.", "r²SCAN": -0.28, "PBEsol": -0.27, "LDA": 0.09, "HSE06": -0.17}]}, {"quantity": "the polar phase's d33 with its plane clamped, in pm/V", "methods_and_checks": ["DFT, for one domain at 0 K, from structures that the learned potential PET-MAD proposed. Each functional has its own relaxations. Signs are for an axis along the polarisation, as counted from the fluorite structure. This quantity wasn't checked against measurements in HfO2 or ZrO2."], "members": [{"member": "n = 0 (Zr32O64)", "r²SCAN+rVV10": -4.43, "r²SCAN": -3.9, "PBEsol": -4.29, "LDA": -4.76, "HSE06": -3.56}, {"member": "n = 1 (Zr30Gd2O63)", "r²SCAN+rVV10": -3.26, "r²SCAN": -2.7, "PBEsol": -3.13, "LDA": -3.32, "HSE06": -2.21}, {"member": "n = 2 (Zr28Gd4O62)", "note": "Its own record lists a doubt. Of two searches for the stress-free polar phase, before any neutral vacancy was added, the less distorted cell was kept, which lay 16% of the way to another phase or variant. The other, at 45%, was 22 meV per formula unit lower in r²SCAN+rVV10.", "r²SCAN": -2.45, "PBEsol": -2.86, "LDA": -2.2, "HSE06": -2.09}, {"member": "n = 3 (Zr26Gd6O61)", "note": "In every method the polar cell lies 34 to 40% of the way from the pure phase to the tetragonal phase, so its piezoelectric constants can be far from an undistorted one's. Of two searches for the stress-free polar phase, before any neutral vacancy was added, the less distorted cell was kept, which lay 34% of the way to another phase or variant. The other, at 42%, was 13 meV per formula unit lower in r²SCAN+rVV10. The polar phase's ions don't respond linearly to strains of ±0.5% in r²SCAN+rVV10, so its linear values may hold only for much smaller ones.", "r²SCAN": -0.81, "PBEsol": -0.82, "LDA": 0.06, "HSE06": -0.49}]}, {"quantity": "the tetragonal phase's mean static permittivity", "methods_and_checks": ["DFT, for one domain at 0 K, from structures that the learned potential PET-MAD proposed. Each functional has its own relaxations. Against measurements, the static permittivity of stress-free cells in r²SCAN+rVV10 had errors of −31 to +145% (8 values) in HfO2 and its alloys and −11 to +27% (6 values) in ZrO2 and its alloys."], "members": [{"member": "n = 0 (Zr32O64)", "r²SCAN+rVV10": 48.7, "r²SCAN": 56.8, "PBEsol": 51.5, "LDA": 40.2, "HSE06": 52.3}, {"member": "n = 1 (Zr30Gd2O63)", "r²SCAN+rVV10": 41.6, "r²SCAN": 47.8, "PBEsol": 43.8, "LDA": 35.9, "HSE06": 44.6}, {"member": "n = 2 (Zr28Gd4O62)", "note": "In r²SCAN and HSE06 the tetragonal cell has distorted with the cell's own period, and only 71% of the Hf and Zr that could have eight bonds keep them. That can halve its permittivity. The other methods are in a less distorted form. In r²SCAN+rVV10 the tetragonal cell would deform if it were wholly free, so its permittivity is only that of a held cell. The other methods weren't tested for that.", "PBEsol": 37.4, "LDA": 34.3, "HSE06": 35.1}, {"member": "n = 3 (Zr26Gd6O61)", "note": "In r²SCAN+rVV10 it's nearer to the cubic phase than to the tetragonal one. In every method the tetragonal cell has distorted with the cell's own period, and only 49 to 74% of the Hf and Zr that could have eight bonds keep them. That can halve its permittivity.", "r²SCAN+rVV10": 35.3, "r²SCAN": 34.9, "PBEsol": 36.9, "LDA": 31.6, "HSE06": 33.4}]}, {"quantity": "the monoclinic phase's mean static permittivity", "methods_and_checks": ["DFT, for one domain at 0 K, from structures that the learned potential PET-MAD proposed. Each functional has its own relaxations. Against measurements, the static permittivity of stress-free cells in r²SCAN+rVV10 had errors of −31 to +145% (8 values) in HfO2 and its alloys and −11 to +27% (6 values) in ZrO2 and its alloys."], "members": [{"member": "n = 0 (Zr32O64)", "r²SCAN+rVV10": 19.8, "r²SCAN": 20.1, "PBEsol": 20.6, "LDA": 19.5, "HSE06": 19.2}, {"member": "n = 1 (Zr30Gd2O63)", "r²SCAN+rVV10": 19.5, "r²SCAN": 19.9, "PBEsol": 20.3, "LDA": 19.1, "HSE06": 19.1}, {"member": "n = 2 (Zr28Gd4O62)", "r²SCAN+rVV10": 19.6, "r²SCAN": 20.1, "PBEsol": 20.5, "LDA": 19.2, "HSE06": 19.4}, {"member": "n = 3 (Zr26Gd6O61)", "r²SCAN+rVV10": 19.1, "r²SCAN": 19.6, "PBEsol": 19.9, "LDA": 18.7, "HSE06": 18.9}], "agreement": {"margin": 0.2, "all methods": {"on_each_member's_sign": {"agree": 4, "disagree": 0}, "on_each_pair's_order": {"agree": 2, "disagree": 0, "too_close_to_tell": 4}}, "r²SCAN against r²SCAN+rVV10": {"on_each_member's_sign": {"agree": 4, "disagree": 0}, "on_each_pair's_order": {"agree": 3, "disagree": 0, "too_close_to_tell": 3}, "mean_difference": 0.425, "mean_absolute_difference_as_percent_of_the_mean_size": 2.2, "mean_absolute_difference_in_changes_between_members_as_percent_of_their_mean_size": 31.8}, "PBEsol against r²SCAN+rVV10": {"on_each_member's_sign": {"agree": 4, "disagree": 0}, "on_each_pair's_order": {"agree": 4, "disagree": 0, "too_close_to_tell": 2}, "mean_difference": 0.825, "mean_absolute_difference_as_percent_of_the_mean_size": 4.2, "mean_absolute_difference_in_changes_between_members_as_percent_of_their_mean_size": 13.6}, "LDA against r²SCAN+rVV10": {"on_each_member's_sign": {"agree": 4, "disagree": 0}, "on_each_pair's_order": {"agree": 4, "disagree": 0, "too_close_to_tell": 2}, "mean_difference": -0.375, "mean_absolute_difference_as_percent_of_the_mean_size": 1.9, "mean_absolute_difference_in_changes_between_members_as_percent_of_their_mean_size": 13.6}, "HSE06 against r²SCAN+rVV10": {"on_each_member's_sign": {"agree": 4, "disagree": 0}, "on_each_pair's_order": {"agree": 2, "disagree": 0, "too_close_to_tell": 4}, "mean_difference": -0.35, "mean_absolute_difference_as_percent_of_the_mean_size": 1.8, "mean_absolute_difference_in_changes_between_members_as_percent_of_their_mean_size": 63.6}}}]}